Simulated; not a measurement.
{"formula": "Hf3Zr3FeAl2", "space_group": "P-62m", "property": "magnetic moments under pressure", "method": {"name": "r²SCAN, from cells of slightly less and more volume with the shape and atoms relaxed, at 0 K", "program": "dft", "known_error": "In our tests of r²SCAN on three strongly magnetic metals, the net moment's fall with pressure was within 12% of the measured one in two of them, but three times too small in YFe₂, and in 29 crystals whose d ln m/d ln V was 1 or more, another meta-GGA found no magnetic order in half, and typically differed by a factor of two in the rest."}, "notes": ["The values leave out spin–orbit coupling.", "The remaining notes are on the crystal's structure and ground state.", "r²SCAN puts the magnetic metals Cr, Fe and Co too low in energy beside many of their compounds, so one that has been made can seem unstable, most of all where that element is among its competing phases.", "r²SCAN can give a metal moments that are too large, or that the real one lacks, and can choose the wrong order."], "values": {"log_moment_slope_with_log_volume": 4.12, "hydrostatic_bulk_modulus_GPa": 108}, "structure": {"cell": {"a": 7.874, "c": 3.342}, "sites": [["Hf", "3f", 0.2492, 0, 0], ["Zr", "3g", 0.6037, 0, 0.5], ["Fe", "1b", 0, 0, 0.5], ["Al", "2c", "1/3", "2/3", 0]], "relaxed_in": "r²SCAN", "starting_structure": "a calculated one from the Open Quantum Materials Database"}, "ground_state": {"method": "r²SCAN", "program": "dft", "energy_above_hull_meV_per_atom": 36, "magnetic_order": "antiferromagnetic"}, "notes_on_the_results": {"notes": ["With 2% less and more volume (steps of 0.02 in ln V), and the shape and atoms relaxed, in the same magnetic order, the pressure changes by +2.24 and −2.08 GPa, which is a bulk modulus of 108 GPa. Each 1% of volume changes a by 0.29% and c by 0.43%.", "The integral of the spin density's size, which is 0.27 μB per atom, changes by −8.42% when squeezed and by +8.05% when stretched, so d ln m/d ln V is 4.12."]}, "run_times": {"this_property": ["r²SCAN relaxation in a fixed cell, 8 runs (18 atoms, 264 k-points, spin-polarised): from 86 s (2 steps) to 3.4 min (4 steps) on 16 vCPUs (AMD EPYC), summing to 18 min."]}}